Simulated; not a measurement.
{"formula": "VNi9Sn2", "space_group": "P4/mmm", "property": "magnetic ground state among collinear orders", "method": {"name": "r²SCAN", "program": "dft", "known_error": "On metals of V to Ni other than oxides and halides in our tests, it told rightly whether a magnet has a net moment or is an antiferromagnet in 82 of 96, made strong magnets' net moments 14% too large on average, and gave moments to 13 of 22 that have no magnetic order. Its competing phases and elements may have used any of our builds. Put on one zero, their energies agreed within 0.13 meV per atom in nine of ten, but about one magnetic run in fifty ended in another state."}, "notes": ["The values leave out spin–orbit coupling."], "structure": {"cell": {"a": 3.643, "c": 10.827}, "sites": [["V", "1a", 0, 0, 0], ["Ni", "1c", 0.5, 0.5, 0], ["Ni", "2e", 0, 0.5, 0.5], ["Ni", "2h", 0.5, 0.5, 0.3267], ["Ni", "4i", 0, 0.5, 0.1516], ["Sn", "2g", 0, 0, 0.3285]], "relaxed_in": "r²SCAN", "starting_structure": "a calculated one, made by putting other elements into a structure from the Materials Project or the Crystallography Open Database and relaxing it with the learned potential PET-OMat"}, "values": {"magnetic_order": "none", "kind_of_order_is_decided_in_this_method": true, "net_moment_μB_per_formula_unit": 0.0}, "ground_state": {"method": "r²SCAN", "program": "dft", "energy_above_hull_meV_per_atom": 6}, "notes_on_the_results": {"notes": ["No lower state came from starting with parallel or opposed spins."]}}